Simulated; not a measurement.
{"material": "Mo₂S₃ on 3C-SiC(110)", "family": "contacts to silicon carbide", "design": {"semiconductor": "3C-SiC", "face": "(110)", "contact": "Mo2S3"}, "name": "Mo₂S₃ on 3C-SiC(110)", "semiconductor": "3C-SiC", "semiconductor_face": "(110)", "contact": "Mo2S3", "contact_structure": "relaxed from COD 1527605", "contact_space_group": "P2_1/m", "spin": "none, so any magnetic order is left out", "terminating_element": null, "segregated_element": null, "method": "Periodic cells of alternating semiconductor and contact, each with two interfaces and its own orientation of the contact, which takes the strain. The learned potential PET-MAD chose each cell's endings and arrangement. Our DFT code then relaxed all but the semiconductor's middle in r²SCAN (PAW, 480 eV). A barrier joins r²SCAN's Fermi level to the bulk's HSE06 band edges through the electrostatic potential in that middle, with spin–orbit coupling in the valence edge. It and the interface energy are means of the cell's two interfaces. The interface energy is against the bulk semiconductor and the strained contact, whose strain energy is the learned potential's, at the chemical potentials given, which are in the middle of any range that is left free, and against the pure element for any added atoms. That with no reservoir has each cell at the potentials that favour it least, of those that the two crystals allow. A relaxation has settled once its forces are under 0.12 eV/Å and the next step promises under 0.03 eV, or once they are under 0.35 eV/Å and two steps have gained under 0.03 eV.", "check_against_measurements": {"summary": "This method failed its comparison with measurements on such contacts. Against 8 published barriers of cleanly laid or reacted contacts on bare 6H-SiC, it was 0.39 eV off (root mean square), and 0.18 eV too high on average. Seven more, on oxygen-covered 3C-SiC, were 0.71 eV too low. Over all 15, the difference between two contacts was 0.51 eV off, which is worse than the 0.41 eV of predicting none, and had the right sign in only 12 of 23 pairs that differ by 0.2 eV or more. Most compounds, and interface energies, are unchecked. The calculated gaps are 0.11 to 0.14 eV under the measured ones in Hara's thesis (Kyoto University). So these values are this method's, and aren't known to be a real contact's.", "properties": {}}, "notes": ["with one cell, the barrier is that of the arrangement found, and another search could give a different one", "every interface is clean and at 0 K; the search lets the outer 3 to 4 Å of each crystal mix, which for a reactive metal can take up most or all of the contact, as that may be only 11 Å thick", "the search is short and can miss the lowest arrangement, and the barriers have no image lowering or band bending", "the k-mesh is shifted to leave out the zone's centre, so states at a band's very edge aren't sampled; a negative barrier means that the Fermi level lies in the band, and its size is rough", "VASP supplied the band edges' small steps from the k-mesh to the true extrema, and the spin–orbit shift"], "caution": "Some of these results are doubtful; see the notes after them.", "electron_barrier_eV": 0.21, "hole_barrier_eV": 2.01, "hse06_band_gap_eV": 2.22, "interface_energy_J_per_m2": 1.76, "interface_energy_with_no_reservoir_J_per_m2": 2.07, "values_are": "means over the cells", "cells_without_a_result": 0, "barrier_standard_error_eV": 0.3, "barrier_standard_error_is": "from the difference between a cell's two interfaces", "chemical_potentials_against_the_elements_eV": {"Si": -0.36, "C": -0.36, "Mo": -1.02, "S": -0.68}, "cells": [{"contact_face": "(100)", "contact_strains_percent": [0.3, -4.1], "area_angstrom2": 53.6, "formula": "C58Mo20S32Si60", "electron_barrier_eV": 0.21, "hole_barrier_eV": 2.01, "interface_energy_J_per_m2": 1.76, "rough_electron_barriers_at_the_semiconductors_upper_and_lower_faces_from_the_field_in_its_middle_eV": [-0.09, 0.51], "k_mesh": [4, 4, 1], "largest_force_eV_per_angstrom": 0.218, "relaxation_settled": true, "thickest_mixed_layer_angstrom": 0.0, "contact_atoms": 52, "contact_atoms_over_3.6_angstrom_from_the_semiconductors": 36, "structure_from_the_learned_potential": {"lattice_angstrom": [[6.157, 0.0, 0.0], [0.0, 8.707, 0.0], [-3.109, 0.977, 39.665]], "species": ["S", "S", "Mo", "Mo", "S", "S", "S", "S", "Mo", "Mo", "S", "S", "Si", "Si", "C", "C", "C", "Si", "Si", "Si", "C", "C", "Si", "C", "C", "Si", "Si", "C", "Si", "C", "Si", "C", "C", "Si", "Si", "Si", "C", "Si", "C", "Si", "C", "Si", "C", "Si", "C", "Si", "C", "Si", "C", "Si", "C", "Si", "C", "Si", "C", "Si", "C", "Si", "C", "Si", "C", "Si", "C", "Si", "C", "Si", "C", "Si", "C", "Si", "C", "Si", "C", "Si", "C", "Si", "C", "Si", "C", "Si", "C", "Si", "C", "Si", "C", "Si", "C", "Si", "C", "Si", "C", "Si", "C", "Si", "C", "Si", "C", "Si", "C", "Si", "Si", "Si", "Si", "C", "C", "C", "C", "C", "Si", "Si", "Si", "Si", "C", "C", "C", "Si", "Si", "C", "C", "C", "Si", "C", "Si", "C", "Si", "Si", "C", "Si", "Si", "C", "S", "S", "Mo", "Mo", "S", "S", "S", "S", "Mo", "Mo", "S", "S", "Mo", "Mo", "S", "S", "S", "S", "Mo", "Mo", "S", "S", "Mo", "Mo", "S", "S", "S", "S", "Mo", "Mo", "S", "S", "Mo", "Mo", "S", "S", "S", "S", "Mo", "Mo"], "cartesian_positions_angstrom": [[1.562, 7.119, -14.451], [4.633, 7.271, -14.425], [3.008, 2.99, -14.198], [0.103, 2.993, -14.213], [4.635, 4.416, -13.246], [1.551, 4.498, -13.142], [3.058, 0.965, -12.932], [0.046, 0.968, -12.943], [4.632, 2.411, -12.021], [1.551, 2.491, -11.908], [1.531, 7.001, -11.105], [4.615, 5.575, -10.337], [2.888, 4.134, -10.202], [0.185, 4.136, -10.202], [4.62, 0.94, -10.148], [1.541, 1.133, -10.016], [1.536, 5.533, -9.98], [2.99, 0.01, -9.945], [0.091, 0.01, -9.944], [4.618, 2.14, -8.583], [6.155, 3.261, -8.519], [3.08, 3.261, -8.519], [1.54, 2.174, -8.486], [0.019, 7.618, -8.426], [3.06, 7.616, -8.428], [1.539, 6.508, -8.395], [4.619, 6.604, -8.388], [4.618, 1.108, -6.96], [3.085, 4.332, -6.955], [4.618, 5.431, -6.942], [6.151, 4.331, -6.956], [1.539, 1.104, -6.922], [1.54, 5.408, -6.907], [3.078, 0.025, -6.905], [0.001, 0.025, -6.904], [4.618, 6.528, -5.381], [3.083, 3.267, -5.399], [4.618, 2.18, -5.396], [3.078, 7.617, -5.388], [1.539, 6.52, -5.379], [6.153, 3.267, -5.399], [1.539, 2.186, -5.382], [6.158, 7.617, -5.388], [0.0, 0.0, -3.848], [4.618, 5.442, -3.848], [0.0, 4.354, -3.848], [4.618, 1.088, -3.848], [3.079, 0.0, -3.848], [1.539, 5.442, -3.848], [3.079, 4.354, -3.848], [1.539, 1.088, -3.848], [1.539, 2.177, -2.309], [0.0, 7.619, -2.309], [1.539, 6.531, -2.309], [0.0, 3.265, -2.309], [4.618, 2.177, -2.309], [3.079, 7.619, -2.309], [4.618, 6.531, -2.309], [3.079, 3.265, -2.309], [3.079, 4.354, -0.77], [1.539, 1.088, -0.77], [3.079, 0.0, -0.77], [1.539, 5.442, -0.77], [6.157, 4.354, -0.77], [4.618, 1.088, -0.77], [6.157, 0.0, -0.77], [4.618, 5.442, -0.77], [4.618, 6.531, 0.77], [3.079, 3.265, 0.77], [4.618, 2.177, 0.77], [3.079, 7.619, 0.77], [1.539, 6.531, 0.77], [0.0, 3.265, 0.77], [1.539, 2.177, 0.77], [0.0, 7.619, 0.77], [0.0, 0.0, 2.309], [4.618, 5.442, 2.309], [0.0, 4.354, 2.309], [4.618, 1.088, 2.309], [3.079, 0.0, 2.309], [1.539, 5.442, 2.309], [3.079, 4.354, 2.309], [1.539, 1.088, 2.309], [1.539, 2.177, 3.848], [0.0, 7.619, 3.848], [1.539, 6.531, 3.848], [0.0, 3.265, 3.848], [4.618, 2.177, 3.848], [3.079, 7.619, 3.848], [4.618, 6.531, 3.848], [3.079, 3.265, 3.848], [3.079, 4.354, 5.386], [1.539, 1.084, 5.384], [3.079, -0.003, 5.386], [1.539, 5.442, 5.394], [-0.0, 4.354, 5.385], [4.617, 1.087, 5.395], [-0.001, -0.003, 5.385], [4.618, 5.44, 5.396], [1.539, 2.17, 6.913], [4.618, 2.178, 6.924], [1.539, 6.533, 6.928], [4.617, 6.527, 6.935], [3.082, 7.616, 6.931], [6.153, 7.615, 6.93], [0.0, 3.262, 6.932], [3.078, 3.262, 6.937], [1.541, 1.066, 8.442], [0.002, 4.365, 8.457], [3.075, 4.364, 8.465], [3.082, 8.69, 8.469], [-0.002, -0.017, 8.468], [1.539, 5.441, 8.479], [4.618, 1.084, 8.489], [4.616, 5.438, 8.494], [4.618, 2.252, 9.941], [1.537, 2.143, 9.95], [6.148, 7.597, 9.997], [3.085, 7.602, 10.003], [0.02, 3.268, 10.008], [1.54, 6.516, 10.032], [3.058, 3.266, 10.029], [4.62, 6.483, 10.08], [1.516, 1.086, 11.487], [0.098, 4.32, 11.582], [3.01, 4.341, 11.599], [1.546, 5.501, 11.639], [2.937, 8.497, 11.657], [0.123, 8.478, 11.653], [4.633, 5.353, 11.696], [4.61, 1.213, 11.884], [1.466, 2.482, 12.67], [3.024, 6.53, 13.354], [0.074, 6.517, 13.376], [4.634, 7.899, 14.393], [3.12, 4.394, 14.465], [1.538, 7.937, 14.474], [0.001, 4.474, 14.593], [4.539, 5.876, 15.577], [1.646, 5.853, 15.585], [3.098, 1.671, 15.866], [-0.019, 1.787, 15.833], [4.717, 0.211, 16.831], [1.447, 0.274, 16.846], [3.076, 6.985, 17.322], [0.029, 6.956, 17.314], [4.596, 4.208, 17.703], [1.57, 4.171, 17.676], [3.18, 2.168, 18.12], [-0.097, 2.21, 18.131], [4.63, 0.633, 19.111], [1.537, 0.766, 19.094], [2.976, 5.289, 19.438], [0.101, 5.278, 19.383], [3.081, 3.257, 20.588], [-0.007, 3.202, 20.489], [4.635, 6.643, 20.48], [1.514, 6.704, 20.584], [4.708, 4.629, 21.638], [1.442, 4.612, 21.682], [3.072, 0.425, 21.986], [-0.008, 0.556, 21.975], [4.7, 7.686, 22.927], [1.444, 7.725, 22.98], [3.076, 5.697, 23.359], [-0.011, 5.699, 23.415], [4.604, 2.913, 23.711], [1.523, 2.914, 23.771], [3.163, 0.937, 24.23], [-0.11, 0.97, 24.258]]}, "structure_relaxed_in_r2scan": {"lattice_angstrom": [[6.157, 0.0, 0.0], [0.0, 8.707, 0.0], [-3.106, 0.805, 39.635]], "species": ["S", "S", "Mo", "Mo", "S", "S", "S", "S", "Mo", "Mo", "S", "S", "Si", "Si", "C", "C", "C", "Si", "Si", "Si", "C", "C", "Si", "C", "C", "Si", "Si", "C", "Si", "C", "Si", "C", "C", "Si", "Si", "Si", "C", "Si", "C", "Si", "C", "Si", "C", "Si", "C", "Si", "C", "Si", "C", "Si", "C", "Si", "C", "Si", "C", "Si", "C", "Si", "C", "Si", "C", "Si", "C", "Si", "C", "Si", "C", "Si", "C", "Si", "C", "Si", "C", "Si", "C", "Si", "C", "Si", "C", "Si", "C", "Si", "C", "Si", "C", "Si", "C", "Si", "C", "Si", "C", "Si", "C", "Si", "C", "Si", "C", "Si", "C", "Si", "Si", "Si", "Si", "C", "C", "C", "C", "C", "Si", "Si", "Si", "Si", "C", "C", "C", "Si", "Si", "C", "C", "C", "Si", "C", "Si", "C", "Si", "Si", "C", "Si", "Si", "C", "S", "S", "Mo", "Mo", "S", "S", "S", "S", "Mo", "Mo", "S", "S", "Mo", "Mo", "S", "S", "S", "S", "Mo", "Mo", "S", "S", "Mo", "Mo", "S", "S", "S", "S", "Mo", "Mo", "S", "S", "Mo", "Mo", "S", "S", "S", "S", "Mo", "Mo"], "cartesian_positions_angstrom": [[1.557, 7.119, -14.438], [4.627, 7.326, -14.386], [3.168, 2.996, -14.19], [-0.076, 3.007, -14.206], [4.627, 4.452, -13.107], [1.543, 4.436, -13.243], [3.044, 0.953, -12.928], [0.041, 0.966, -12.947], [4.621, 2.384, -12.009], [1.542, 2.527, -11.911], [1.538, 7.016, -11.12], [4.617, 5.552, -10.311], [2.84, 4.121, -10.216], [0.238, 4.12, -10.216], [4.619, 0.94, -10.138], [1.539, 1.133, -10.003], [1.538, 5.572, -9.988], [2.982, 0.014, -9.936], [0.097, 0.013, -9.935], [4.617, 2.14, -8.575], [6.157, 3.262, -8.516], [3.078, 3.263, -8.516], [1.539, 2.176, -8.49], [0.013, 7.619, -8.414], [3.066, 7.62, -8.415], [1.539, 6.52, -8.394], [4.618, 6.6, -8.384], [4.618, 1.109, -6.947], [3.083, 4.335, -6.96], [4.618, 5.433, -6.934], [6.152, 4.335, -6.96], [1.539, 1.109, -6.912], [1.539, 5.416, -6.903], [3.077, 0.029, -6.908], [0.002, 0.029, -6.907], [4.618, 6.528, -5.387], [3.084, 3.271, -5.395], [4.618, 2.184, -5.399], [3.081, 7.621, -5.385], [1.539, 6.527, -5.381], [6.152, 3.27, -5.395], [1.54, 2.19, -5.385], [6.155, 7.621, -5.384], [0.0, 0.0, -3.848], [4.618, 5.442, -3.848], [0.0, 4.354, -3.848], [4.618, 1.088, -3.848], [3.079, 0.0, -3.848], [1.539, 5.442, -3.848], [3.079, 4.354, -3.848], [1.539, 1.088, -3.848], [1.539, 2.177, -2.309], [0.0, 7.619, -2.309], [1.539, 6.531, -2.309], [0.0, 3.265, -2.309], [4.618, 2.177, -2.309], [3.079, 7.619, -2.309], [4.618, 6.531, -2.309], [3.079, 3.265, -2.309], [3.079, 4.354, -0.77], [1.539, 1.088, -0.77], [3.079, 0.0, -0.77], [1.539, 5.442, -0.77], [6.157, 4.354, -0.77], [4.618, 1.088, -0.77], [6.157, 0.0, -0.77], [4.618, 5.442, -0.77], [4.618, 6.531, 0.77], [3.079, 3.265, 0.77], [4.618, 2.177, 0.77], [3.079, 7.619, 0.77], [1.539, 6.531, 0.77], [0.0, 3.265, 0.77], [1.539, 2.177, 0.77], [0.0, 7.619, 0.77], [0.0, 0.0, 2.309], [4.618, 5.442, 2.309], [0.0, 4.354, 2.309], [4.618, 1.088, 2.309], [3.079, 0.0, 2.309], [1.539, 5.442, 2.309], [3.079, 4.354, 2.309], [1.539, 1.088, 2.309], [1.539, 2.177, 3.848], [0.0, 7.619, 3.848], [1.539, 6.531, 3.848], [0.0, 3.265, 3.848], [4.618, 2.177, 3.848], [3.079, 7.619, 3.848], [4.618, 6.531, 3.848], [3.079, 3.265, 3.848], [3.079, 4.352, 5.391], [1.539, 1.082, 5.378], [3.079, -0.007, 5.391], [1.54, 5.441, 5.388], [0.0, 4.352, 5.389], [4.618, 1.085, 5.391], [-0.001, -0.007, 5.39], [4.618, 5.439, 5.391], [1.54, 2.163, 6.915], [4.618, 2.172, 6.929], [1.54, 6.526, 6.932], [4.618, 6.519, 6.94], [3.084, 7.61, 6.928], [6.153, 7.61, 6.926], [0.002, 3.259, 6.93], [3.078, 3.257, 6.934], [1.541, 1.054, 8.436], [0.002, 4.361, 8.464], [3.075, 4.357, 8.472], [3.085, 8.683, 8.476], [-0.005, -0.023, 8.473], [1.541, 5.44, 8.476], [4.618, 1.085, 8.491], [4.615, 5.434, 8.489], [4.619, 2.253, 9.948], [1.538, 2.136, 9.946], [6.148, 7.6, 10.002], [3.087, 7.601, 10.011], [0.022, 3.264, 10.004], [1.539, 6.518, 10.031], [3.059, 3.263, 10.025], [4.624, 6.47, 10.088], [1.51, 1.088, 11.491], [0.097, 4.32, 11.586], [3.008, 4.328, 11.621], [1.548, 5.502, 11.615], [2.933, 8.499, 11.683], [0.121, 8.465, 11.685], [4.632, 5.342, 11.673], [4.61, 1.219, 11.902], [1.468, 2.497, 12.656], [3.006, 6.505, 13.317], [0.095, 6.448, 13.343], [4.643, 7.821, 14.383], [3.137, 4.347, 14.398], [1.538, 7.87, 14.487], [0.01, 4.421, 14.606], [4.505, 5.81, 15.586], [1.696, 5.78, 15.588], [3.109, 1.5, 15.836], [-0.002, 1.682, 15.823], [4.774, 0.095, 16.816], [1.428, 0.151, 16.878], [3.073, 6.864, 17.328], [0.049, 6.847, 17.316], [4.588, 4.107, 17.665], [1.594, 4.08, 17.663], [3.222, 2.085, 18.074], [-0.124, 2.136, 18.121], [4.645, 0.532, 19.089], [1.545, 0.734, 19.109], [2.972, 5.142, 19.435], [0.126, 5.15, 19.361], [3.084, 3.123, 20.632], [-0.029, 3.074, 20.469], [4.65, 6.511, 20.448], [1.512, 6.57, 20.572], [4.732, 4.515, 21.656], [1.404, 4.468, 21.675], [3.079, 0.205, 21.952], [-0.016, 0.39, 21.975], [4.727, 7.498, 22.912], [1.421, 7.547, 22.991], [3.052, 5.526, 23.331], [0.024, 5.521, 23.44], [4.592, 2.752, 23.718], [1.518, 2.737, 23.732], [3.19, 0.772, 24.195], [-0.15, 0.812, 24.251]]}}], "notes_on_the_results": {"notes": ["at electron barriers under 0.02 eV the Fermi level is inside r²SCAN's own conduction band, whose electrons may hold the barrier up", "the search could add or remove atoms at the chemical potentials given, as if from a reservoir, and the interface energy includes what that gained; had the two crystals been their only source, with pure elements left over, the same cells would give 2.07 J/m², or less if those elements reacted in turn"]}, "run_times": ["structure search with the learned potential PET-MAD (170 atoms): 599 s on 16 vCPUs (AMD EPYC).", "r²SCAN relaxation in our DFT code (170 atoms): 718 s on 16 vCPUs (Intel Xeon).", "r²SCAN single point in our DFT code (170 atoms): 514 s on 16 vCPUs (Intel Xeon)."]}